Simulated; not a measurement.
{"formula": "CsLuCdTe3", "space_group": "Cmcm", "property": "Seebeck coefficient against doping and temperature", "of": {"carriers": "electrons"}, "method": {"name": "Boltzmann equation at a constant relaxation time, on HSE06's bands with spin–orbit coupling, as our own script fitted them to its levels and r²SCAN's", "program": "The DFT code and BoltzTraP2 26.3.1", "known_error": "In our only tests with gaps over 1 eV in r²SCAN, on three oxides and TiCoSb, whose gaps reach 2.2 eV, it fell short of all 14 measured coefficients, typically by a third. Our checks add no k-points between the lines that a note describes, so a value can occasionally be off by several times what they show, above all where many bands cross near an edge, as in a supercell."}, "notes": ["Each mass is that of one parabolic band with as many electrons and the same conductivity or Seebeck coefficient.", "While one sign of carrier conducts, the coefficient depends on how the relaxation time changes with energy, and not on its length. The second set of values has scattering in proportion to the density of states, which in doped crystals missed measurements by more, nearly always falling short, and sometimes had the wrong sign.", "The highest power factor is sought among the dopings of 10¹⁷ to 10²¹ per cm³ that give the coefficient the carriers' own sign, and leave the Fermi level within 0.5 eV of the gap.", "Doping only moves the Fermi level in the static crystal's bands, which is crude at 10²¹ per cm³. Phonon drag and polarons are left out, and whether the crystal can be so doped or so heated isn't calculated.", "The remaining notes are on the crystal's structure and ground state.", "The gap in r²SCAN+rVV10 is typically 20 to 30% too narrow, by our tests.", "With spin–orbit coupling a gap in r²SCAN+rVV10 is usually too narrow, so it needn't be nearer the real one than the gap without."], "caution": "Some of these results are doubtful; see the notes after them.", "values": {"net_doping_per_cm3": [1e+18, 1e+19, 1e+20, 1e+21], "seebeck_coefficient_microvolt_per_K": {"300 K": [-460, -268, -110, -26], "600 K": [-556, -359, -172, -51], "900 K": [-606, -408, -215, -75]}, "seebeck_coefficient_with_scattering_by_density_of_states_microvolt_per_K": {"300 K": [-391, -202, -78, 33], "600 K": [-501, -306, -137, 21], "900 K": [-557, -360, -173, 4]}, "seebeck_coefficient_by_axis_microvolt_per_K": {"a": {"300 K": [-464, -272, -113, -24], "600 K": [-559, -362, -175, -48], "900 K": [-608, -410, -218, -72]}, "b": {"300 K": [-402, -206, -27, null], "600 K": [-468, -270, null, null], "900 K": [-517, null, null, null]}, "c": {"300 K": [-458, -267, -109, null], "600 K": [-552, -355, -167, null], "900 K": [-600, -402, -210, null]}}, "conductivity_over_relaxation_time_1e18_per_ohm_m_s": {"300 K": [0.066, 0.66, 6.1, 44], "600 K": [0.061, 0.61, 5.8, 43], "900 K": [0.056, 0.56, 5.4, 40]}, "conductivity_over_relaxation_time_by_axis_1e18_per_ohm_m_s": {"a": {"300 K": [0.16, 1.6, 15, 110], "600 K": [0.15, 1.5, 14, 110], "900 K": [0.14, 1.4, 14, 100]}, "b": {"300 K": [0.0094, 0.087, 0.39, null], "600 K": [0.0047, 0.045, null, null], "900 K": [0.0029, null, null, null]}, "c": {"300 K": [0.032, 0.31, 2.9, null], "600 K": [0.028, 0.28, 2.7, null], "900 K": [0.026, 0.26, 2.4, 17]}}, "undoped_seebeck_coefficient_microvolt_per_K": {"900 K": -114}, "undoped_seebeck_coefficient_with_scattering_by_density_of_states_microvolt_per_K": {"900 K": 97}, "undoped_seebeck_coefficient_by_axis_microvolt_per_K": {"a": {"900 K": -365}, "b": {"900 K": 520}, "c": {"900 K": 477}}, "undoped_conductivity_over_relaxation_time_1e18_per_ohm_m_s": {"900 K": 3.9e-05}, "undoped_conductivity_over_relaxation_time_by_axis_1e18_per_ohm_m_s": {"a": {"900 K": 8.3e-05}, "b": {"900 K": 3.5e-06}, "c": {"900 K": 3.1e-05}}, "undoped_carriers_of_each_sign_per_cm3": {"900 K": 380000000000000.0}, "fermi_level_above_the_conduction_band_bottom_eV": {"300 K": [-0.07, -0.01, 0.09, 0.42], "600 K": [-0.2, -0.08, 0.07, 0.4], "900 K": [-0.35, -0.18, 0.02, 0.37]}, "conductivity_mass_in_electron_masses": {"300 K": [0.42, 0.43, 0.46, 0.64], "600 K": [0.46, 0.47, 0.49, 0.66], "900 K": [0.5, 0.5, 0.52, 0.71]}, "seebeck_mass_in_electron_masses": {"300 K": [0.77, 0.79, 0.87, 0.85], "600 K": [0.81, 0.81, 0.81, 0.85], "900 K": [0.79, 0.79, 0.79, 0.86]}, "highest_power_factor_over_relaxation_time_1e10_W_per_m_K2_s": {"300 K": 7.6, "600 K": 17, "900 K": 27}, "doping_at_that_power_factor_per_cm3": {"300 K": 7e+19, "600 K": 1e+20, "900 K": 2e+20}, "seebeck_coefficient_at_that_power_factor_microvolt_per_K": {"300 K": -129, "600 K": -157, "900 K": -159}, "gap_of_these_bands_eV": 1.91}, "structure": {"cell": {"a": 4.438, "b": 16.738, "c": 11.662}, "sites": [["Cs", "4c", 0, 0.2507, 0.25], ["Lu", "4a", 0, 0, 0], ["Cd", "4c", 0, 0.5422, 0.25], ["Te", "4c", 0, 0.9365, 0.25], ["Te", "8f", 0, 0.3771, 0.5419]], "relaxed_in": "r²SCAN+rVV10", "starting_structure": "a measured one from the Crystallography Open Database"}, "ground_state": {"method": "r²SCAN+rVV10", "program": "dft", "energy_above_hull_meV_per_atom": 0, "magnetic_order": "none"}, "notes_on_the_results": {"notes": ["The bands are r²SCAN's, corrected by a fit to HSE06's own levels at 36 k-points. Near the edges the fit misses a point that is left out of it by about 2 meV, on average.", "The bands have a gap of 1.91 eV, against a gap of 1.60 eV in r²SCAN with spin–orbit coupling.", "Within 0.3 eV of their bottom, the conduction bands have minima at the zone-boundary point k = (0, 1, 0) (one valley). Here k is in the reciprocal axes of the conventional cell. Valleys with a barrier of under 15 meV between them count as one. Where two bands cross, the interpolation can make the crossing look like a valley.", "The sums count the calculated bands' states within 1.2 eV of the band edges, with BoltzTraP2's limit on the Fermi function's argument (fd._FD_XMAX) set to 60. For the second set, our script finds the mean squared velocity at each energy in bins of 0.005 meV, on up to eight randomly shifted k-meshes.", "BoltzTraP2 interpolated the bands from 237 k-points that symmetry leaves distinct, and misses further points near the edges by about 1 meV. The crystal's lattice planes lie up to 11.7 Å apart, so each k-point near a band edge was put on a line of 12 across the zone, at right angles to those planes. As a check, the sums were repeated with lines of half as many, and with a Fourier series that is smoother from one line to the next, each time with other random shifts. That changes the given tables of Seebeck coefficients and conductivities by 5% or less, with a coefficient's size taken as at least 86 μV/K and at most 500. Any that it changes by over 5%, or doesn't give, is null, as is an axis's coefficient wherever its conductivity is. So is any mass or power factor that rests on one, or itself changes by over 10%, or whose best doping isn't settled. The values along an axis are null wherever it conducts under 2% as well as the best, since the fit's errors of a few meV can exceed the bands' own dispersion along it.", "The undoped values hang on the gap, and the coefficient above all on the assumption that electrons and holes have the same relaxation time. At 900 K the two sets disagree even in its sign, so the bands alone don't settle it. At 900 K they hold only for a perfect crystal, since a real one's defects can outnumber so few carriers. At 300 and 600 K so few carriers cross the gap that they aren't given.", "The values without an axis are for grains of all orientations side by side. It can conduct under 5% as well along b as it does at best, so the coefficient there is of little use."]}, "run_times": {"this_property": ["r²SCAN single point, 2 runs (12 atoms): 19 s (120 k-points) and 22 s (24 k-points) on 4 vCPUs.", "r²SCAN single point with band energies, 2 runs (12 atoms, 24 k-points): 30 s (bands at 8 k-points) and 33 s (bands at 48 k-points) on 4 vCPUs (Intel Xeon Platinum 8488C).", "r²SCAN+SOC single point with band energies, 5 runs (12 atoms, 24 k-points): from 13 s (bands at 6 k-points) to 91 s (bands at 50 k-points) on 16 vCPUs (Intel Xeon), summing to 3.9 min.", "Gaussian-process model of a hybrid's correction to the bands, 3 runs: 1 to 2 s each on 4 vCPUs (AMD EPYC), summing to 5 s.", "HSE06+SOC single point with band energies, 4 runs (12 atoms, 10 k-points, light settings): from 2.3 min (bands at 6 k-points) to 3.0 min (bands at 9 k-points) on 32 vCPUs (Intel Xeon), summing to 10 min.", "r²SCAN+SOC single point with band energies, 2 runs (12 atoms, 24 k-points, bands at 55 k-points): 2.0 to 2.1 min each on 16 vCPUs (Intel Xeon).", "BoltzTraP2, band interpolation and Boltzmann transport, 3 runs (12 atoms, 9 bands): from 15 s to 21 s (both of those: 237 irreducible k-points) on 4 vCPUs (AMD EPYC), summing to 51 s.", "BoltzTraP2, band interpolation and search for valleys (12 atoms, 9 bands, 133 irreducible k-points): 4 s on 4 vCPUs (AMD EPYC).", "Together these used 7.9 vCPU-hours."]}}